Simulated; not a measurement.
{"fragment": "HF", "formula": "HF", "covered_by": "N*, 6 in the cell, or 5.9 a nm²", "face": "Ru(0001)", "about": "Part of a network of reactions for the thermal atomic layer deposition of Ru on itself. The slab was cut from the crystal at rev-vdW-DF2's lattice (a = 2.711, c = 4.276 Å), and is 6.4 Å thick, with its lowest 50% of atoms held. In rev-vdW-DF2's tests of this slab with Cl, CO and an adatom, a finer k-mesh than the energies' moved an energy of adsorption by up to 0.01 eV (0.5%), a wider cell (where the site was the same) by 0.01 eV (0.6%), and more held layers by 0.07 eV (3.3%), where the percentages are of those energies' mean size.", "method": "Plane-wave PAW DFT in our DFT code. rev-vdW-DF2 made the structures and vibrations, from starts that learned potentials proposed, and r²SCAN+rVV10, optB88-vdW and RPBE are single points on those structures. optB88-vdW is close kin to rev-vdW-DF2, so their agreement shows little. RPBE has no dispersion, so it binds large fragments too weakly, to the slab and to each other. A star marks what is adsorbed. Energies are electronic, with no zero-point energy unless they say so. PET-MAD ran with D3 dispersion. The slab is Ru64, with its lowest 32 atoms held, in a cell of 1.02 nm² by 22.5 Å, with a dipole correction. Its k-mesh is 2×2 shifted for structures and 3×3 shifted for energies, which are extrapolated from a Gaussian smearing of 0.2 eV. Each energy had a search for lower electronic states. rev-vdW-DF2's also tested for a magnet, and the other methods have spin only where it found one. In a bond or a structure the slab's atoms are marked (s) and the layer's (l), and z is from the slab's highest atom under the layer alone. Atoms count as bonded within 1.22 times the sum of their covalent radii plus 0.1 Å, and hollows of different stacking aren't told apart. Wavenumbers are with the slab held still, so by the reduced mass the stretch of a bond to one of its atoms is too low, by up to about half where that atom is much the lighter. The layer is held still too, so the stretch of a heavy atom's bond to one of its light atoms can be several times too low. The layer's copies are spectators, and whatever the equation names is added to them. Every structure has that same count, which stay whole on the slab but are arranged anew, and its energy is taken against the layer alone, as its own search arranged it, which needn't be the lowest way. What is added can squeeze the spectators into the rest of a small cell, which can cost more than on a wide face at this coverage. Only a metal atom that is added, bare or in a complex, may bond to spectators, and not if one of its ligands is their like. Any other bond to one counts as another species, and so as another step. Whether such a layer would form, or last at a process's temperature, isn't tested here.", "the_layer_alone_in_rev-vdW-DF2": {"copies_by_their_bonds": {"N to 3 Ru": 6}}, "known_errors": ["Against 9 binding energies of H, O and small molecules on Ru, Rh and Ir, derived from measurements, the mean absolute error was 0.33 eV (29% of the mean size) in rev-vdW-DF2, 0.49 (43%) in r²SCAN+rVV10, 0.33 (29%) in optB88-vdW and 0.29 (25%) in RPBE. In rev-vdW-DF2, all of them were too strong. RPBE's error is mostly that of NH₃ and two alkanes, which it binds too weakly or not at all. In rev-vdW-DF2, 7 differences between them of over 0.2 eV (0.61 on average) were 25% off, and 100% had the right sign. So rev-vdW-DF2 missed our pass mark (0.2 eV and 25%, with differences under 50% off and 85% right in sign). Trends between faces are barely tested. No measured case had a halogen, a precursor or a large ligand, or was on Mo or a compound.", "That check is of clean faces. Among spectators only two values were checked, water's binding among O on Ru and CO's barrier to burning among O on Rh (with 0.44 of a layer, against the measured 0.5), and the mean absolute error was 0.18 eV (20% of the mean size) in rev-vdW-DF2, 0.33 (37%) in r²SCAN+rVV10, 0.18 (21%) in optB88-vdW and 0.27 (30%) in RPBE. These are too few for a pass.", "A lower arrangement may exist. A fragment that is no step's reactant has seldom had such a start.", "Of 161 random states and tops on covered faces, a search twice as long from another seed found one lower by over 0.1 eV for 29 (18%), by 1.12 eV at most, and only a higher one for 25. It found one for 1 of the 2 that had none.", "In 14 random cases with no spin in the narrower cells, VASP's r²SCAN+rVV10 gave the saddles' heights over their two ends within 0.008 eV of this program's on average (1.0% of their mean size), and 0.04 eV at worst."], "search": "The learned potential PET-MAD relaxed 56 starts, and then 32 changes to the lowest. Another learned potential relaxed the lowest again. DFT relaxed 5 of the proposed structures.", "reaction": "HF(g) → HF*", "its_energy_eV": {"covered": {"rev-vdW-DF2": -0.37, "r²SCAN+rVV10": -0.52, "optB88-vdW": -0.4, "RPBE": -0.03, "range": "0.49 eV, 148% of their mean size (0.15 eV without RPBE)", "signs": "too near zero to tell"}, "clean": {"rev-vdW-DF2": -0.22, "r²SCAN+rVV10": -0.33, "optB88-vdW": -0.23, "RPBE": 0.04}}, "rise_from_the_clean_face_eV": {"rev-vdW-DF2": -0.16, "r²SCAN+rVV10": -0.2, "optB88-vdW": -0.17, "RPBE": -0.07, "range": "0.13 eV, 87% of their mean size (0.04 eV without RPBE)", "signs": "agree"}, "in_rev-vdW-DF2": {"bonded": "no bond to the slab", "bonded_on_the_clean_face": "no bond to the slab", "bonds_to_the_slab_Å": "none, and the nearest contact is 2.45 Å", "own_bonds_Å": {"F1–H2": 0.96}, "bader_charge_e": -0.01, "bader_charges_e": {"F1": -0.71, "H2": 0.7}, "work_function_eV": {"the_layer_alone": 5.84, "with_it": 5.74}, "wavenumbers_cm-1": "90 95 155 414 644 3463", "to_the_nearest_spectators_Å": ["H2–N(l) 2.10", "H2–N(l) 3.56", "F1–N(l) 3.65"], "structure_Å": "F1 0.00 0.00 2.29; H2 0.84 -0.46 2.24; N(l) 2.36 -1.27 1.04; N(l) 0.94 -3.80 1.00; N(l) -0.51 3.38 1.01"}, "run_times": ["a search for a fragment's layers with the learned potential PET-MAD (84 atoms): 798 s on 16 vCPUs (AMD EPYC).", "anneals by molecular dynamics, and relaxations with a learned potential, and not DFT (70 atoms): 89 s on one shared H100.", "relaxations with a learned potential, and not DFT, 2 runs (70 to 72 atoms): 1 s each on one shared H100.", "rev-vdW-DF2 relaxation of a slab in our DFT code, 9 runs (70 to 72 atoms): 25 to 223 s each on 16 vCPUs (AMD EPYC, Intel Xeon).", "rev-vdW-DF2 single point on a slab in our DFT code, with a search for lower electronic states, 3 runs (70 to 72 atoms): 19 to 358 s each on 16 vCPUs (AMD EPYC).", "a search for a fragment's poses with the learned potential PET-MAD (66 atoms): 107 s on 16 vCPUs (AMD EPYC).", "a search for a fragment's poses among spectators with the learned potential PET-MAD (72 atoms): 148 s on 16 vCPUs (AMD EPYC).", "r²SCAN+rVV10 single point on a slab in our DFT code, with a search for lower electronic states, 2 runs (70 to 72 atoms): 133 to 138 s each on 16 vCPUs (AMD EPYC).", "optB88-vdW single point on a slab in our DFT code, with a search for lower electronic states, 2 runs (70 to 72 atoms): 35 to 130 s each on 16 vCPUs (AMD EPYC, Intel Xeon).", "RPBE single point on a slab in our DFT code, with a search for lower electronic states, 2 runs (70 to 72 atoms): 33 to 44 s each on 16 vCPUs (AMD EPYC).", "rev-vdW-DF2 force constants of an adsorbate by finite differences in our DFT code (72 atoms): 160 s on 16 vCPUs (AMD EPYC)."]}